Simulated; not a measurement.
{"formula": "CaYRhPd", "space_group": "P4mm", "property": "relaxed structure and formation energy", "method": {"name": "r²SCAN", "program": "dft", "known_error": "On alloys and other crystals with few anions or none in our tests, it missed measured formation enthalpies by 0.05 eV per atom and volumes by 1.5% on average. Its competing phases and elements may have used any of our builds. Put on one zero, their energies agreed within 0.13 meV per atom in nine of ten, but about one magnetic run in fifty ended in another state."}, "notes": ["A learned potential took the relaxation's first steps, and DFT finished it. No distortion of lower symmetry was looked for, except any that an order of spins or orbitals brings, so the crystal may be unstable against one.", "The hull is built from a list of measured and predicted phases of these elements, in the same method. Most of those were relaxed by a learned potential and then loosely by DFT, which in a few left the potential's cell as it was.", "In our tests the cohesive energies of 22 transition metals missed by 0.4 eV per atom on average, and a compound carries its elements' errors in proportion.", "The states at the Fermi level are averaged over about 0.1 eV.", "Our list of phases has no other structure of this formula, so none was compared."], "structure": {"cell": {"a": 3.433, "c": 7.041}, "sites": [["Ca", "1a", 0, 0, 0], ["Y", "1a", 0, 0, 0.4849], ["Rh", "1b", 0.5, 0.5, 0.2635], ["Pd", "1b", 0.5, 0.5, 0.7289]], "relaxed_in": "r²SCAN", "before_relaxation": {"source": "a calculated one from the Alexandria database", "space_group": "P4mm", "cell": {"a": 3.432, "c": 7.203}, "sites": [["Ca", "1a", 0, 0, 0], ["Y", "1a", 0, 0, 0.4884], ["Rh", "1b", 0.5, 0.5, 0.2632], ["Pd", "1b", 0.5, 0.5, 0.7304]]}}, "values": {"formation_energy_eV_per_atom": -0.732, "energy_above_hull_meV_per_atom": 41, "cohesive_energy_eV_per_atom": 4.67, "band_gap_eV": 0.0, "states_at_fermi_level_per_eV_per_atom": 0.31, "unenhanced_sommerfeld_coefficient_mJ_per_K2_per_mol_of_atoms": 0.74, "density_g_per_cm3": 6.77, "volume_Å3_per_atom": 20.75, "magnetic_order": "none", "dimensions_of_bonding": 3, "is_polar": true, "nearest_neighbours_Å": {"Y–Rh": 2.89, "Y–Pd": 2.97, "Ca–Rh": 3.06}, "neighbours": {"Ca": "4 Rh at 3.06 Å, 4 Pd at 3.09 Å, 1 Y at 3.41 Å and 4 Ca at 3.43 Å", "Y": "4 Rh at 2.89 Å, 4 Pd at 2.97 Å, 1 Ca at 3.41 Å and 4 Y at 3.43 Å", "Rh": "4 Y at 2.89 Å, 4 Ca at 3.06 Å, 1 Pd at 3.28 Å and 4 Rh at 3.43 Å", "Pd": "4 Y at 2.97 Å, 4 Ca at 3.09 Å, 1 Rh at 3.28 Å and 4 Pd at 3.43 Å"}, "lowest_mixture_of_other_formulas": [{"formula": "CaPd", "space_group": "Cmcm", "share_of_atoms": 0.5, "formation_energy_eV_per_atom": -0.67, "structure_is_by_analogy": true}, {"formula": "YRh", "space_group": "Pm-3m", "share_of_atoms": 0.5, "formation_energy_eV_per_atom": -0.874, "structure_is_from": "the Materials Project"}], "energy_above_that_mixture_meV_per_atom": 41}, "notes_on_the_results": {"notes": ["The formation energy is relative to fcc Ca, hcp Y (ferromagnetic in r²SCAN, unlike the real metal; the moments lower that metal by about 40 meV per Y atom), fcc Rh and fcc Pd (ferromagnetic in r²SCAN, unlike the real metal; the moments lower that metal by about 10 meV per Pd atom).", "No lower state came from starting with parallel or opposed spins."]}, "run_times": {"relaxation_and_ground_state": ["The learned potential PET-MAD, first guess at the structure, which DFT may not use (4 atoms): 12 s on 4 vCPUs (AMD EPYC).", "r²SCAN single point, 10 runs: from 5 s (4 atoms, 384 k-points, light settings) to 29 s (8 atoms, 192 k-points, spin-polarised, light settings) on 4 vCPUs (AMD EPYC), summing to 2.2 min.", "r²SCAN relaxation (4 atoms, 486 k-points, 5 steps): 13 s on 4 vCPUs (AMD EPYC).", "r²SCAN relaxation (4 atoms, 2,560 k-points, 5 steps): 11 s on 16 vCPUs (AMD EPYC).", "r²SCAN single point with band energies (4 atoms, 512 k-points, bands at 234 k-points): 11 s on 4 vCPUs (AMD EPYC).", "Together these used 14 vCPU-minutes."]}}